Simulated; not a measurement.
{"formula": "TlCaSbI6", "space_group": "P312", "property": "electric field gradients and quadrupole couplings", "method": {"name": "r²SCAN+rVV10", "program": "dft", "known_error": "In our tests on 74 crystals, 83 quadrupole couplings of various elements lay typically 10% from the measured ones, and within 25% four times in five, though small ones can be far off."}, "notes": ["The gradients are for atoms at rest. Vzz is the tensor's principal value of largest size. A coupling is the size of eQVzz/h, for the isotope's tabulated quadrupole moment Q (Stone, IAEA, INDC(NDS)-0833, 2021).", "Spin–orbit coupling is left out, which can move the gradients at and beside Tl, Sb and I. In our tests it moved some heavy elements' by next to nothing, and Bi's in Bi₂Se₃ by over half.", "We haven't compared a gradient at Tl with measurement, so the known error doesn't cover it.", "The remaining notes are on the crystal's structure and ground state.", "Without spin–orbit coupling, the gap in r²SCAN+rVV10 of a halide of Tl or Pb is typically about 10% too narrow.", "With spin–orbit coupling a gap in r²SCAN+rVV10 is usually too narrow, so it needn't be nearer the real one than the gap without."], "values": {"sites": {"Tl": {"Vzz_1e21_V_per_m2": -0.172, "asymmetry": 0.0}, "Ca": {"Vzz_1e21_V_per_m2": 0.134, "asymmetry": 0.0, "isotope": "43Ca", "quadrupole_coupling_size_MHz": 0.132, "highest_NQR_line_MHz": 0.028}, "Sb": {"Vzz_1e21_V_per_m2": -0.171, "asymmetry": 0.0, "isotope": "121Sb", "quadrupole_coupling_size_MHz": 2.25, "highest_NQR_line_MHz": 0.675}, "I": {"Vzz_1e21_V_per_m2": 37.2, "asymmetry": 0.54, "Vzz_axis": "towards a neighbouring Sb", "isotope": "127I", "quadrupole_coupling_size_MHz": 618, "highest_NQR_line_MHz": 176}}}, "structure": {"cell": {"a": 7.833, "c": 7.374}, "sites": [["Tl", "1a", 0, 0, 0], ["Ca", "1d", "1/3", "2/3", 0.5], ["Sb", "1f", "2/3", "1/3", 0.5], ["I", "6l", 0.3669, 0.0083, 0.7414]], "relaxed_in": "r²SCAN+rVV10", "starting_structure": "a calculated one from the Alexandria database"}, "ground_state": {"method": "r²SCAN+rVV10", "program": "dft", "energy_above_hull_meV_per_atom": 38, "magnetic_order": "none"}, "notes_on_the_results": {"notes": ["By Löwdin's projections, I's p orbital along the axis of Vzz holds 1.58 electrons, and the two across it 1.86 each on average. These counts move charge from anions to cations, so they compare only between sites with like neighbours, and to about 0.03 electron. In our tests such counts followed large changes of a gradient, but not always those of about 10%."]}, "run_times": {"this_property": ["r²SCAN+rVV10 single point with electric field gradients (9 atoms, 5×5×5 k-mesh): 34 s on 4 vCPUs (Intel Xeon).", "r²SCAN+rVV10 single point (9 atoms, 5×5×5 k-mesh): 51 s on 4 vCPUs (Intel Xeon).", "Together these used 5.7 vCPU-minutes."]}}